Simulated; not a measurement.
{"formula": "DyCo3B2", "space_group": "P6/mmm", "property": "Raman spectrum", "method": {"name": "harmonic modes at Γ, from force constants by displacements in r²SCAN", "program": "Our DFT code, with our own scripts for the modes and their symmetries", "known_error": "In our tests on 8 metals, half of 23 measured Raman lines were met within 2.1%, but three were 13 to 15% off."}, "notes": ["Only a few kinds of bond are examined in naming a mode's motion, so it may also stretch others.", "The lines' areas aren't calculated.", "The magnetic order has less symmetry than the atoms, and the modes are averaged over its domains, so any splitting that it causes is left out.", "Scattering by magnons is left out.", "The k-points can move a metal's low modes far: in our tests a denser mesh raised one by half in one metal, and made a large imaginary one real in another.", "Our tests of these vibrations against measurement had no crystal with a partly filled 4f shell in the core.", "The remaining notes are on the crystal's structure and ground state.", "Dy is calculated as trivalent, with its 4f electrons held in the core, so their moment and levels are left out. Its PAW file is pslibrary's, regenerated with an added f projector that was set by agreement with VASP.", "r²SCAN puts the magnetic metals Cr, Fe and Co too low in energy beside many of their compounds, so one that has been made can seem unstable, most of all where that element is among its competing phases.", "r²SCAN can give a metal moments that are too large, or that the real one lacks, and can choose the wrong order."], "caution": "Some of these results are doubtful; see the notes after them.", "structure": {"cell": {"a": 5.022, "c": 2.936}, "sites": [["Dy", "1a", 0, 0, 0], ["Co", "3g", 0.5, 0, 0.5], ["B", "2c", "1/3", "2/3", 0]], "relaxed_in": "r²SCAN", "starting_structure": "a measured one from the Crystallography Open Database"}, "values": {"lines_allowed_by_symmetry": 1, "strongest_line_cm-1": 562, "strongest_line_percent_of_area": null, "strongest_line_efficiency_1e-9_per_cm_per_sr": null, "total_efficiency_1e-9_per_cm_per_sr": null, "lines": [{"frequency_cm-1": 562, "symmetry": "E2g", "kinetic_energy_and_motion": "B 100%; stretches Co–B"}], "optical_modes_by_where_symmetry_allows_them": {"Raman": "E2g", "infrared": "2A2u + 3E1u", "neither Raman nor infrared": "B1g + B1u + B2u + E2u"}}, "ground_state": {"method": "r²SCAN", "program": "our DFT code", "energy_above_hull_meV_per_atom": 20, "magnetic_order_without_4f_moments": "antiferromagnetic"}, "notes_on_the_results": {"notes": ["In r²SCAN the crystal has no gap, so any laser would be in resonance.", "A separate calculation of its harmonic spectrum, by frozen waves, found no imaginary mode at its own wavevectors."]}, "run_times": {"this_property": ["Our DFT code, r²SCAN finite-difference Γ-point phonons with their ground state (12 atoms, 672 k-points, spin-polarised): 35 min on 16 vCPUs (Intel Xeon)."]}}